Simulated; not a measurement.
{"formula": "Ni5Zn2B2", "space_group": "Cmce", "property": "orbital make-up of the electronic states", "method": {"name": "r²SCAN, with Löwdin's projections of the states", "program": "our DFT code", "known_error": "In our tests on 61 crystals, our DFT code and VASP agreed within 0.05 eV on a centre and 1 point on a share nine times in ten, but another choice of orbitals often changes a share by 10 to 60% of itself, and typically moves a centre by 0.1 eV, or by 0.3 for an early metal's d and 0.7 for a metal's p."}, "notes": ["Our DFT code projects the states on free atoms' orbitals, made orthogonal by Löwdin's method, and our own script averages over energy, so counts and shares are approximate.", "A shell's centre is the mean energy of the middle 80% of its filled states, over all its element's atoms, and its marks are the means around their 10% and 90% points. Its count includes its share of the bonds, so a formally empty shell has one too.", "In our tests against measurement (in arXiv:1505.05245 and arXiv:2007.11150), r²SCAN put the d states of Zn and Cd 1.6 to 3.2 eV too high.", "Energies are from the Fermi level, and states are counted down to −12 eV, or −17 for Zn 3d and B 2p. A shell may have gaps between its marks, so its centre is a mean and needn't be a level. Weight in a distant band can pull a mark far out, and the centre too.", "Densities of states are of both spins, and are converged to about 5%, except beside narrow peaks and in dips. Those at the Fermi level are averaged over about 0.1 eV, so beside a steep edge they take in its tail.", "The rest of the states lies in shells that aren't named, such as most elements' outer s, or in no orbital, as between the atoms. Most metals' empty p shells aren't projected on, so their neighbours' counts and shares take in part of that weight."], "structure": {"cell": {"a": 13.028, "b": 5.299, "c": 5.286}, "sites": [["Ni", "4a", 0, 0, 0], ["Ni", "16g", 0.1066, 0.171, 0.3288], ["Zn", "8d", 0.2276, 0, 0], ["B", "8f", 0, 0.1236, 0.6233]], "relaxed_in": "r²SCAN", "starting_structure": "a calculated one from the Alexandria database"}, "values": {"filled_shells": {"Ni 3d": {"electrons_per_atom": 8.9, "centre_eV": -2.37, "lower_mark_eV": -4.7, "upper_mark_eV": -0.9}, "Zn 3d": {"electrons_per_atom": 10.0, "centre_eV": -7.54, "lower_mark_eV": -7.9, "upper_mark_eV": -7.0}, "B 2p": {"electrons_per_atom": 2.8, "centre_eV": -5.56, "lower_mark_eV": -9.3, "upper_mark_eV": -2.4}}, "states_at_the_fermi_level_per_eV_per_atom": 0.37, "mean_states_per_eV_per_atom_in_ranges_from_the_fermi_level": {"−1.5 to 0 eV": 0.99, "−0.3 to 0 eV": 0.4, "0 to 0.3 eV": 0.37, "0 to 1.5 eV": 0.36}, "shares_at_the_fermi_level_percent": {"Ni 3d": 68, "B 2p": 12, "the rest": 20}, "states_at_the_fermi_level_per_eV_per_atom_of_its_element": {"Ni 3d": 0.45, "Zn 3d": 0.005, "B 2p": 0.21}}, "ground_state": {"method": "r²SCAN", "program": "our DFT code", "energy_above_hull_meV_per_atom": 48, "magnetic_order": "none"}, "notes_on_the_results": {"notes": ["Within 1.5 eV of the Fermi level the density of states, per eV and atom and averaged over about 0.1 eV, is highest (2.12) at −1.40 eV. It stays above half of that from −2.53 to −1.07 eV, which reaches beyond those 1.5 eV. Within 1.5 eV of the Fermi level it is lowest (0.31) at +0.90 eV."]}, "run_times": {"this_property": ["Our DFT code, r²SCAN single point with density of states (18 atoms, 7×7×7 k-mesh, 2,548-point k-mesh for the density of states): 62 s on 16 vCPUs (AMD EPYC)."]}}